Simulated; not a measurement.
{"formula": "Pd3CrTe8", "space_group": "C2/m", "property": "relaxed structure and formation energy", "method": {"name": "r²SCAN+rVV10", "program": "dft", "known_error": "On layered crystals in our tests, it missed measured formation enthalpies by 0.08 eV per atom and volumes by 1.9% on average. Its competing phases and elements may have used any of our builds. Put on one zero, their energies agreed within 0.13 meV per atom in nine of ten, but about one magnetic run in fifty ended in another state."}, "notes": ["A learned potential took the relaxation's first steps, and DFT finished it. No distortion of lower symmetry was looked for, except any that an order of spins or orbitals brings, so the crystal may be unstable against one.", "The values with spin–orbit coupling rest on a further run, with no atom moved and the spins started along c. All the others leave it out.", "The hull is built from a list of measured and predicted phases of these elements, in the same method. Most of those were relaxed by a learned potential and then loosely by DFT, which in a few left the potential's cell as it was.", "In our tests the cohesive energies of 22 transition metals missed by 0.4 eV per atom on average, and a compound carries its elements' errors in proportion.", "The states at the Fermi level are averaged over about 0.1 eV.", "A label such as Pd1 counts that element's sites, in the structure's order.", "Our list of phases has no other structure of this formula, so none was compared.", "r²SCAN+rVV10 can give a metal moments that are too large, or that the real one lacks, and can choose the wrong order."], "values": {"formation_energy_eV_per_atom": -0.346, "energy_above_hull_meV_per_atom": 12, "cohesive_energy_eV_per_atom": 3.44, "band_gap_eV": 0.0, "states_at_fermi_level_per_eV_per_atom": 0.32, "unenhanced_sommerfeld_coefficient_mJ_per_K2_per_mol_of_atoms": 0.75, "density_g_per_cm3": 7.71, "volume_Å3_per_atom": 24.99, "magnetic_order": "antiferromagnetic", "kind_of_order_is_decided_in_this_method": true, "net_moment_μB_per_formula_unit": 0.0, "formation_energy_with_spin_orbit_eV_per_atom": -0.344, "band_gap_with_spin_orbit_eV": 0.0, "states_at_fermi_level_with_spin_orbit_per_eV_per_atom": 0.32, "dimensions_of_bonding": 2, "is_polar": false, "nearest_neighbours_Å": {"Cr–Te": 2.69, "Pd–Te": 2.69}, "neighbours": {"Pd1": "6 Te (2 at 2.71 and 4 at 2.72 Å) [PdTe₆ octahedron, angles 84 to 96°]", "Pd2": "6 Te (2 at 2.69, 2 at 2.70 and 2 at 2.74 Å) [PdTe₆ octahedron, angles 83 to 97°]", "Cr": "6 Te (2 at 2.69 and 4 at 2.72 Å) [CrTe₆ octahedron, angles 84 to 96°]", "Te1": "3 Pd (2 at 2.70 and 1 at 2.71 Å)", "Te2": "2 Pd at 2.69 Å and 1 Cr at 2.69 Å", "Te3": "1 Cr at 2.72 Å and 2 Pd at 2.72 and 2.74 Å"}, "lowest_mixture_of_other_formulas": [{"formula": "PdTe2", "space_group": "P-3m1", "share_of_atoms": 0.75, "formation_energy_eV_per_atom": -0.349, "structure_is_from": "the Materials Project"}, {"formula": "Cr5Te8", "space_group": "C2/m", "share_of_atoms": 0.217, "formation_energy_eV_per_atom": -0.442, "structure_is_from": "the Materials Project"}, {"formula": "Te", "share_of_atoms": 0.033}], "energy_above_that_mixture_meV_per_atom": 12}, "structure": {"cell": {"a": 10.67, "b": 8.068, "c": 8.751, "beta": 127.24}, "sites": [["Pd", "2a", 0, 0, 0], ["Pd", "4f", 0.25, 0.25, 0.5], ["Cr", "2b", 0, 0.5, 0], ["Te", "4i", 0.0398, 0, 0.336], ["Te", "4i", 0.4583, 0, 0.6647], ["Te", "8j", 0.2142, 0.2503, 0.1621]], "relaxed_in": "r²SCAN+rVV10", "before_relaxation": {"source": "a calculated one from the Alexandria database", "space_group": "C2/m", "cell": {"a": 10.72, "b": 8.139, "c": 8.847, "beta": 127.29}, "sites": [["Pd", "2a", 0, 0, 0], ["Pd", "4f", 0.25, 0.25, 0.5], ["Cr", "2b", 0, 0.5, 0], ["Te", "4i", 0.038, 0, 0.3331], ["Te", "4i", 0.4595, 0, 0.6676], ["Te", "8j", 0.2134, 0.2528, 0.163]]}}, "notes_on_the_results": {"notes": ["Through its 6 Te, each Pd shares edges with 4 Pd and 2 Cr. Through its 6 Te, Cr shares edges with 6 Pd.", "The strongest bonds, judged by their lengths, form layers, and the shortest contact between those is Te–Te at 3.35 Å.", "The formation energy is relative to fcc Pd (ferromagnetic in r²SCAN+rVV10, unlike the real metal; the moments lower that metal by about 10 meV per Pd atom), antiferromagnetic bcc Cr and trigonal Te."]}, "run_times": {"relaxation_and_ground_state": ["The learned potential PET-OMat, first guess at the structure, which DFT may not use (12 atoms): 9 s on 4 vCPUs (AMD EPYC).", "r²SCAN+rVV10 single point (12 atoms, 36 k-points, spin-polarised): 26 s on 4 vCPUs (AMD EPYC).", "r²SCAN+rVV10 single point, 9 runs (light settings): from 8 s (12 atoms, 150 k-points) to 53 s (24 atoms, 80 k-points, spin-polarised) on 16 vCPUs (AMD EPYC), summing to 3.5 min.", "r²SCAN+rVV10 relaxation, 4 runs (spin-polarised): from 46 s (12 atoms, 144 k-points, 8 steps) to 2.0 min (24 atoms, 144 k-points, 5 steps) on 16 vCPUs (AMD EPYC), summing to 5.2 min.", "r²SCAN+rVV10 single point with band energies (24 atoms, 144 k-points, bands at 136 k-points, spin-polarised): 2.6 min on 16 vCPUs (AMD EPYC).", "r²SCAN+rVV10 single point with density of states (24 atoms, 36 k-points, 288-point k-mesh for the density of states, spin-polarised): 68 s on 16 vCPUs (AMD EPYC).", "r²SCAN+rVV10+SOC single point with density of states (24 atoms, 36 k-points, 288-point k-mesh for the density of states): 3.3 min on 16 vCPUs (AMD EPYC).", "Together these used 4.2 vCPU-hours."]}}